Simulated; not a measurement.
{"formula": "V2O5", "space_group": "Pmmn", "property": "spin–orbit splittings at the band edges", "method": {"name": "r²SCAN with spin–orbit coupling", "program": "dft", "known_error": "In our tests on 11 semiconductors with no atom heavier than tellurium, r²SCAN's split-off energies were typically 5% under the measured ones (in Carrier and Wei, arXiv:cond-mat/0403409), while its gaps are usually too narrow, and its spin splittings have had only one test against measurement (Sakano et al., arXiv:1205.3005)."}, "notes": ["The bands, and so the gap, were made self-consistent with spin–orbit coupling, with no atom moved.", "The crystal has an inversion, which with time reversal keeps every level twofold, so no band's spins are split.", "Coordinates of k are in the reciprocal axes of the conventional cell.", "The remaining notes are on the crystal's structure and ground state.", "A real form can lie above another if it is made at high pressure or temperature. DFT can also misrank two forms, as r²SCAN puts rutile above anatase, and hcp Co above bcc.", "In our tests on thirteen oxides of pentavalent V, the gap in r²SCAN was from 13% narrower than the measured one to 30% wider, and more often wider."], "caution": "The crystal's structure or ground state is in some doubt; see the notes after the results.", "structure": {"origin_choice": 2, "cell": {"a": 3.535, "b": 11.563, "c": 4.222}, "sites": [["V", "4e", 0.25, 0.1018, 0.1119], ["O", "2a", 0.25, 0.25, 0.0065], ["O", "4e", 0.25, 0.1032, 0.4853], ["O", "4e", 0.25, 0.5687, 0.9962]], "relaxed_in": "r²SCAN+rVV10", "starting_structure": "a measured one from the Crystallography Open Database"}, "values": {"r²SCAN_gap_without_the_coupling_eV": 2.05, "r²SCAN_gap_with_the_coupling_eV": 2.05, "valence_top_at": "near k = (0.47, 0, 0.5)", "conduction_bottom_at": "Γ", "valence_spin_splitting_meV": 0, "valence_spin_splitting_coefficient_α_eV_Å": 0, "conduction_spin_splitting_meV": 0, "conduction_spin_splitting_coefficient_α_eV_Å": 0}, "measured": ["Measured: band gap 2.4 eV.", "Measured: band gap 2.3 eV.", "Measured: optical gap 2.31 eV (powder, diffuse reflectance)."], "ground_state": {"method": "r²SCAN+rVV10", "program": "dft", "energy_above_hull_meV_per_atom": 13, "magnetic_order": "none"}, "notes_on_the_results": {"notes": ["Without the coupling, neither edge is a threefold level that lies clear of the other bands, so no split-off energy is given.", "The remaining notes are on the crystal's structure and ground state.", "The crystal's relaxation began in space group Pmn2_1 with 14 atoms in the primitive cell, and ended within 0.03 Å of the higher symmetry of space group Pmmn.", "The crystal lies 13 meV per atom above another structure of this formula, one from our own calculations in space group P4/n."]}, "run_times": {"this_property": ["r²SCAN single point, 2 runs (14 atoms): 6 s (48 k-points) and 13 s (224 k-points) on 4 vCPUs (AMD EPYC).", "r²SCAN single point with band energies (14 atoms, 48 k-points, bands at 97 k-points): 8 s on 16 vCPUs (AMD EPYC).", "r²SCAN single point with band energies, 2 runs (14 atoms, 48 k-points): 6 s (bands at 8 k-points) and 7 s (bands at 31 k-points) on 4 vCPUs (AMD EPYC).", "r²SCAN+SOC single point with band energies (14 atoms, 48 k-points, with a search for the band edges): 2.9 min on 16 vCPUs (Intel Xeon).", "Together these used 51 vCPU-minutes."]}}